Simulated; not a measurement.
{"formula": "Ca2TaWO6", "space_group": "R3", "property": "refractive index and optical absorption", "method": {"name": "r²SCAN+U by independent particles, moved to HSE06's gap, without excitons, local fields, phonons or spin–orbit coupling", "program": "dft", "known_error": "We have no test on magnets, and in our tests on 54 other crystals with direct gaps over 1.2 eV, it missed the refractive index measured below the gap by 3% on average."}, "notes": ["In a magnet one shift for all transitions is crude, and those within an ion's own shell, which colour many such crystals, are missing. If p, d or f levels of W form a band edge, spin–orbit coupling mixes them, which can brighten a weak or forbidden transition, though not one that parity forbids, and can shrink the spread between polarisations.", "Spin–orbit coupling, which is left out, may change the gap and this spectrum.", "The onsets share the error of HSE06's gap. In our one test on a magnet of a 4d or 5d metal HSE06's gap was about 2 eV wider than the measured one, and in 44 magnetic insulators of 3d metals it missed by 0.7 eV on average.", "The remaining notes are on the crystal's structure and ground state.", "The gap in r²SCAN+U may be too narrow, but a U on Mo or W can also open a gap in a crystal that is really a metal.", "The magnetic orders were compared without spin–orbit coupling, which is strong on W, and can change which is lowest.", "r²SCAN+U can choose the wrong magnetic order, or give one to a crystal that really has none."], "caution": "Some of these results are doubtful; see the notes after them.", "values": {"refractive_index_at_long_wavelengths": 2.33, "electronic_permittivity": 5.41, "refractive_index_at_589_nm": 2.76, "refractive_index_at_589_nm_by_polarisation": {"across c": 2.79, "along c": 2.7}, "birefringence_at_long_wavelengths": 0.016, "birefringence_at_589_nm": 0.085, "abbe_number": null, "onset_of_direct_absorption_at_1_per_μm_eV": 2.16, "onset_above_band_gap_eV": 0.25, "onset_of_direct_absorption_at_10_per_μm_eV": 2.42, "direct_absorption_at_589_nm_per_μm": 0.42, "efficiency_of_an_ideal_solar_cell_0.5_μm_thick_by_direct_absorption_percent": 16.3}, "structure": {"cell": {"a": 5.61, "c": 13.734}, "sites": [["Ca", "3a", 0, 0, 0], ["Ca", "3a", 0, 0, 0.4978], ["Ta", "3a", 0, 0, 0.2313], ["W", "3a", 0, 0, 0.7311], ["O", "9b", 0.0062, 0.4143, 0.9744], ["O", "9b", 0.0861, 0.7305, 0.8102]], "relaxed_in": "r²SCAN+U (U = 3 eV on W)", "starting_structure": "a calculated one from the Alexandria database"}, "ground_state": {"method": "r²SCAN+U", "program": "dft", "energy_above_hull_meV_per_atom": 92, "magnetic_order": "antiferromagnetic"}, "notes_on_the_results": {"notes": ["Every transition is moved down by 0.38 eV, which makes the least direct gap 2.07 eV, as in HSE06. The band gap in HSE06 is 1.91 eV, and without phonons nothing is absorbed between the two.", "The transition across r²SCAN+U's least direct gap is weak: its Kane energy 2|p|²/m is 0.06 eV, as a mean over polarisations (0.09 across c and 0.00 along c). The first transition at that point whose mean Kane energy is 1 eV or more lies 0.61 eV higher.", "Some polarisation reaches 1 per μm at 2.14 eV, and at 2.24 eV all of them do, a spread of 0.10 eV. By axis, it is first reached at 2.14 eV across c and 2.24 eV along c.", "Up to 9 eV, the mean ε₂, smoothed by 0.1 eV, has peaks of 8.2 at 2.6 eV, 6.7 at 5.7 eV and 5.4 at 8.3 eV.", "Light of 589 nm lies above the direct gap, so the index there is the real part of a complex one, which we haven't tested and which can change fast with the wavelength. The mean index rises by 0.6658 from 656 to 486 nm, for an Abbe number of 2.7, which doesn't count, since the crystal absorbs at or near those wavelengths.", "Sunlight (AM1.5G) offers 16.7 mA/cm² above the band gap of 1.91 eV, of which a film 500 nm thick on a mirror, with no reflection at its front, absorbs 11.1 by direct transitions. With only the radiative loss of a perfect absorber with that gap, a film's efficiency would be 16.3%.", "HSE06 can hold up moments and open a false gap in a compound of a 4d or 5d metal that is really a metal, as many ruthenates and molybdates are.", "The remaining notes are on the crystal's structure and ground state.", "Another structure of this formula, one from the Materials Project in space group P2_1/c, lies 26 meV per atom below the crystal.", "The lowest calculated mixture of competing phases rests on the fitted energy of W, with which that metal's compounds are usually off by 0.1 eV for each of its atoms, and seldom by over 0.3. Alloys and other metal-rich compounds of W are left out in r²SCAN+U, and one of them might lower the mixture."]}, "run_times": {"this_property": ["HSE06 single point, 2 runs (20 atoms, 32 k-points, spin-polarised): 23 to 28 s each on 16 vCPUs (AMD EPYC).", "PBEsol+U single point (20 atoms, 16 k-points, spin-polarised): 10 s on 4 vCPUs (Intel Xeon).", "r²SCAN+U single point with independent-particle optics (20 atoms, 196 k-points, 179 bands, k·p interpolation between the k-points, spin-polarised): 66 s on 16 vCPUs (AMD EPYC).", "r²SCAN+U single point with independent-particle optics (20 atoms, 196 k-points, 1 k-point for the optics, 68 empty bands, spin-polarised): 31 s on 16 vCPUs (AMD EPYC).", "Together these used 40 vCPU-minutes."]}}